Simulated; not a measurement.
{"formula": "TiCu3Zn4", "space_group": "P4/mmm", "property": "orbital make-up of the electronic states", "method": {"name": "r²SCAN, with Löwdin's projections of the states", "program": "our DFT code", "known_error": "In our tests on 61 crystals, our DFT code and VASP agreed within 0.05 eV on a centre and 1 point on a share nine times in ten, but another choice of orbitals often changes a share by 10 to 60% of itself, and typically moves a centre by 0.1 eV, or by 0.3 for an early metal's d and 0.7 for a metal's p."}, "notes": ["Our DFT code projects the states on free atoms' orbitals, made orthogonal by Löwdin's method, and our own script averages over energy, so counts and shares are approximate.", "A shell's centre is the mean energy of the middle 80% of its filled states, over all its element's atoms, and its marks are the means around their 10% and 90% points. Its count includes its share of the bonds, so a formally empty shell has one too.", "In our tests against measurement (in arXiv:1505.05245 and arXiv:2007.11150), r²SCAN put the d states of Zn and Cd 1.6 to 3.2 eV too high.", "Energies are from the Fermi level, and states are counted down to −12 eV, or −17 for Ti 3d and Zn 3d. A shell may have gaps between its marks, so its centre is a mean and needn't be a level. Weight in a distant band can pull a mark far out, and the centre too.", "Densities of states are of both spins, and are converged to about 5%, except beside narrow peaks and in dips. Those at the Fermi level are averaged over about 0.1 eV, so beside a steep edge they take in its tail.", "The rest of the states lies in shells that aren't named, such as most elements' outer s, or in no orbital, as between the atoms. Most metals' empty p shells aren't projected on, so their neighbours' counts and shares take in part of that weight.", "The remaining notes are on the crystal's structure and ground state.", "r²SCAN can give a metal moments that are too large, or that the real one lacks, and can choose the wrong order."], "values": {"filled_shells": {"Ti 3d": {"electrons_per_atom": 3.4, "centre_eV": -1.41, "lower_mark_eV": -5.0, "upper_mark_eV": -0.2}, "Cu 3d": {"electrons_per_atom": 9.8, "centre_eV": -3.26, "lower_mark_eV": -4.3, "upper_mark_eV": -2.4}, "Zn 3d": {"electrons_per_atom": 10.0, "centre_eV": -7.53, "lower_mark_eV": -7.9, "upper_mark_eV": -7.0}}, "states_at_the_fermi_level_per_eV_per_atom": 0.35, "mean_states_per_eV_per_atom_in_ranges_from_the_fermi_level": {"−1.5 to 0 eV": 0.49, "−0.3 to 0 eV": 0.42, "0 to 0.3 eV": 0.31, "0 to 1.5 eV": 0.35}, "shares_at_the_fermi_level_percent": {"Ti 3d": 54, "Cu 3d": 9, "Zn 3d": 2, "the rest": 35}, "states_at_the_fermi_level_per_eV_per_atom_of_its_element": {"Ti 3d": 1.49, "Cu 3d": 0.085, "Zn 3d": 0.012}}, "structure": {"cell": {"a": 3.952, "c": 6.791}, "sites": [["Ti", "1a", 0, 0, 0], ["Cu", "1b", 0, 0, 0.5], ["Cu", "1c", 0.5, 0.5, 0], ["Cu", "1d", 0.5, 0.5, 0.5], ["Zn", "4i", 0, 0.5, 0.2655]], "relaxed_in": "r²SCAN", "starting_structure": "a calculated one from the Alexandria database"}, "ground_state": {"method": "r²SCAN", "program": "our DFT code", "energy_above_hull_meV_per_atom": 57, "magnetic_order": "antiferromagnetic"}, "notes_on_the_results": {"notes": ["Within 1.5 eV of the Fermi level the density of states, per eV and atom and averaged over about 0.1 eV, is highest (0.54) at −0.40 eV. Within 1.5 eV of the Fermi level it is lowest (0.28) at +0.85 eV."]}, "run_times": {"this_property": ["Our DFT code, r²SCAN single point with density of states (16 atoms, 243 k-points, 1,445-point k-mesh for the density of states, spin-polarised): 34 s on 16 vCPUs (AMD EPYC)."]}}